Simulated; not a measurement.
{"formula": "Co9Ge4B2", "space_group": "I-42m", "property": "magnetic ground state among collinear orders", "method": {"name": "r²SCAN", "program": "dft", "known_error": "On metals of V to Ni other than oxides and halides in our tests, it told rightly whether a magnet has a net moment or is an antiferromagnet in 82 of 96, made strong magnets' net moments 14% too large on average, and gave moments to 13 of 22 that have no magnetic order. Its competing phases and elements may have used one too. Put on one zero, their energies agreed within 0.13 meV per atom in nine of ten, but about one magnetic run in fifty ended in another state."}, "notes": ["The moments are spins alone, and a site's is that within a sphere whose radius is about 0.4 of its atom's shortest bond.", "A label such as Co1 counts that element's sites, in the structure's order.", "Moments that are too large can reverse the polarisation's sign, as they do in iron.", "r²SCAN puts the magnetic metals Cr, Fe and Co too low in energy beside many of their compounds, so one that has been made can seem unstable, most of all where that element is among its competing phases.", "In our tests r²SCAN made most magnetic metals' net moments too large, a few by over half. A weak moment can be several times too large, and even a large one may not be real."], "caution": "Some of these results are doubtful; see the notes after them.", "structure": {"cell": {"a": 8.666, "c": 4.269}, "sites": [["Co", "2a", 0, 0, 0], ["Co", "16j", 0.0756, 0.3006, 0.2422], ["Ge", "8i", 0.1539, 0.1539, 0.7013], ["B", "4c", 0, 0.5, 0]], "relaxed_in": "r²SCAN", "starting_structure": "a calculated one, made by putting other elements into a structure from the Materials Project or the Crystallography Open Database and relaxing it with the learned potential PET-OMat"}, "values": {"magnetic_order": "ferromagnetic", "kind_of_order_is_decided_in_this_method": true, "net_moment_μB_per_formula_unit": 6.87, "magnetisation_T": 0.5, "site_moments_μB": {"Co1": 0.22, "Co2": 0.94, "Ge": -0.03, "B": -0.05}, "spin_polarisation_at_fermi_level_percent": -14, "list_of_orders": [{"order": "parallel spins", "energy_meV_per_magnetic_atom": 0}, {"order": "spins opposed in none of the Co2–Co2 pairs at 2.45 Å, half at 2.62 Å and none at 2.76 Å", "energy_meV_per_magnetic_atom": 20}, {"order": "spins opposed in none of the Co2–Co2 pairs at 2.45 Å, none at 2.62 Å and all at 2.76 Å (1.1 μB on only 8/9 of the Co)", "energy_meV_per_magnetic_atom": 29}, {"order": "spins opposed in half of the Co2–Co2 pairs at 2.45 Å, 1/4 at 2.62 Å and none at 2.76 Å (0.6 to 1.0 μB on only 94% of the Co)", "energy_meV_per_magnetic_atom": 34}, {"order": "spins opposed in all of the Co2–Co2 pairs at 2.45 Å, half at 2.62 Å and none at 2.76 Å (0.8 μB on only 8/9 of the Co)", "energy_meV_per_magnetic_atom": 69}]}, "ground_state": {"method": "r²SCAN", "program": "dft", "energy_above_hull_meV_per_atom": 25}, "notes_on_the_results": {"notes": ["By their coarse meshes of k-points, the list's energies can be several meV off.", "The polarisation is averaged over about 0.1 eV, and is negative since it favours the minority spin.", "This is the lowest state found from 12 collinear starts. The list's distances and energies, per magnetic atom, are from rougher runs with fewer k-points, on the structure relaxed from parallel spins. With the two compared states relaxed and with the full k-points, the best other state lies 20 meV per magnetic atom higher. The list leaves out further states, from +51 up. The atoms that count as magnetic here are 8/9 of the Co."]}}